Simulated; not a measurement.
{"formula": "RbAuSe", "space_group": "Cmcm", "property": "point defect", "of": {"defect": "F on Se's site"}, "method": {"name": "r²SCAN+rVV10 supercell at one k-point, searched from several starting structures in PBEsol, corrected for its size, and set against HSE06's band edges", "program": "VASP 6.6.1, with our DFT code for the band edges and the permittivity, and pydefect 0.10.1 for the correction"}, "notes": ["Charges from +1 to −1 were calculated, in a supercell of 48 atoms whose images lie 12.6 Å apart. There, at one mean-value k-point, away from Γ, VASP relaxed nine defect structures with PBEsol, and then, with r²SCAN+rVV10, the best at each charge that the defect held. A relaxation stops, often at its first step in the second functional, once it is predicted to gain under 4 meV more in the first or 8 meV in the second, and that gain is counted. One that runs out of steps may have up to 50 meV left. The size correction (after Kumagai and Oba) uses a static permittivity of 5.3 to 9.5 by axis.", "Only the nearest neighbours are listed, so longer bonds may be left out.", "The remaining notes are on the crystal's structure and ground state.", "The gap in r²SCAN+rVV10 is typically 20 to 30% too narrow, by our tests.", "With spin–orbit coupling a gap in r²SCAN+rVV10 is usually too narrow, so it needn't be nearer the real one than the gap without."], "caution": "Some of these results are doubtful; see the notes after them.", "values": {"stable_charges": null, "transition_levels": null, "formation_energy_with_fermi_level_at_valence_band_top_eV": null, "formation_energy_with_fermi_level_in_mid_gap_eV": null}, "structure": {"cell": {"a": 6.719, "b": 8.348, "c": 6.688}, "sites": [["Rb", "4c", 0, 0.3686, 0.25], ["Au", "4a", 0, 0, 0], ["Se", "4c", 0, 0.788, 0.25]], "relaxed_in": "r²SCAN+rVV10", "starting_structure": "a measured one from the Crystallography Open Database"}, "ground_state": {"method": "r²SCAN+rVV10", "program": "our DFT code", "energy_above_hull_meV_per_atom": 0, "magnetic_order": "none"}, "notes_on_the_results": {"notes": ["The band edges are HSE06's, by our DFT code, 2.7 eV apart. Aligned by the mean electrostatic potential, HSE06's valence-band top lies 0.37 eV below r²SCAN+rVV10's, and its conduction-band bottom 0.19 eV above r²SCAN+rVV10's, whose gap is 2.10 eV with the supercell's settings. These values leave out spin–orbit coupling, which narrows the ground state's gap by 0.10 eV. Unless it is said below, a deep level stays put while those edges move, so its depth changes by that edge's shift.", "The defect's levels aren't settled, since at a charge of +1 the whole cell rearranged. Started from the same rearrangement, the perfect supercell gains nothing that matters in PBEsol, so the rearrangement is the defect's own, and reaches too far for this cell.", "The study goes on without counting those runs of the defect, so none of the numbers below is settled. As the Fermi level rises through the gap, the defect's charge goes from +1 to 0, then −1. (+1/0) isn't settled: it comes out 0.51 eV above the valence-band top and 2.15 eV below the conduction-band bottom, but would move towards the trapped hole's level by as much as that one is too deep. The crossing (+1/−1) doesn't depend on that, and lies 0.68 eV above the valence-band top. (0/−1) lies 0.84 eV above the valence-band top and 1.81 eV below the conduction-band bottom: its hole traps itself on and around one Au (one with 1 Se neighbour). That comes from the closed shell's own orbital, counted from the band edge, which avoids the self-interaction that spreads such a carrier. This level moves with that edge, so HSE06's shift is no part of its depth. In our tests a carrier that spreads this far over its neighbours came out 0.2 to 0.3 eV too deep in a cell of the usual size.", "At a charge of +1, it has 2 Au at 2.18 Å and 2 Rb at 3.35 Å, where Se had 2 Au at 2.43 Å and 2 Rb at 3.43 Å. At a charge of −1, it has 5 Rb at 2.60 to 2.92 Å, where Se had 2 Au at 2.43 Å and 2 Rb at 3.43 Å (of which 2 Au are now 3.54 to 3.57 Å away), and lies 1.0 Å off the site, and 2 Rb atoms have moved 0.8 to 0.9 Å towards the defect's site. At a charge of 0 the defect has the trapped hole. 33% of its orbital is on one Au, with 19% on another Au, 22% in all on two Se and 9% on one F, up to 5.0 Å away. The first Au's bond to Se, of 2.51 Å, shortens by 0.04 Å.", "Formation energy, not settled: 1.98 eV with the Fermi level in mid-gap (1.96 eV at the valence-band top and 0.66 eV at the conduction-band bottom), under the conditions of growth that favour the defect most, with chemical potentials, counted from the elements at 0 K, of −3.70 eV for F and −0.32 eV for Se, in equilibrium with elemental Au and solid RbF from the Materials Project.", "At a charge of 0 the defect can capture an electron from the conduction-band bottom, which frees 1.81 eV. Its luminescence isn't settled, since its levels aren't, so these numbers are only for information. The atoms then move, by 16.2 amu^½ Å in mass-weighted distance, and give 1.16 eV to phonons, so the emission peaks at 0.65 eV. Of that relaxation, 0.16 eV is the correction for the cell's size, mostly for the ions' polarisation beyond it. The motion and its forces are only those within the cell. By the forces that set off that motion, the phonons' mean energy is 16 meV, and so the Huang–Rhys factor is 71. That makes the band 0.33 eV wide at half its height in the cold, and 0.59 eV at 300 K. The two states' parabolas cross 0.09 eV up, which is the classical barrier to capture without light. Any error in HSE06's gap passes into these energies.", "At a charge of +1 at least one starting structure didn't settle, or rearranged the whole cell, and is left out.", "These further numbers aren't settled. Another state at a charge of +1 isn't counted, since the whole cell rearranged. If it is counted, then by r²SCAN+rVV10's own states, at +1, 0 and −1, without the trapped one, (+1/−1) lies 0.79 eV above the valence-band top."], "on_the_method": {"known_error": "Twenty donors' levels were 0.15 eV from measured ones on average, but the seven deeper than 0.1 eV were 0.4 off and the worst 1.4; formation energies were 0.5 eV off for Schottky and Frenkel pairs, nearly all in halides, and a like calculation of neutral oxygen vacancies was 0.8 eV off."}}, "run_times": {"this_property": ["Our DFT code, r²SCAN single point, 2 runs (6 atoms): 6 s (60 k-points) and 6 s (192 k-points) on 4 vCPUs (AMD EPYC).", "Our DFT code, r²SCAN single point with band energies, 4 runs (6 atoms, 60 k-points): from 6 s to 8 s (both of those: bands at 16 k-points) on 4 vCPUs (AMD EPYC), summing to 29 s.", "Our DFT code, HSE06 single point with band energies (6 atoms, 64 k-points, bands at 3 k-points): 50 s on 16 vCPUs (AMD EPYC).", "Our DFT code, r²SCAN single point with band energies (6 atoms, 108 k-points, bands at 4 k-points): 8 s on 4 vCPUs (AMD EPYC).", "Our DFT code, r²SCAN DFPT Γ-point phonons, permittivity and Born charges with their ground state (6 atoms, 72 k-points, further k-points of its own for the field's response): 24 s on 16 vCPUs (AMD EPYC).", "pydefect, finite-size charge corrections, 12 runs: 2 to 3 s each on 4 vCPUs, summing to 29 s.", "Its runs, timed or not, include those on the perfect crystal, and any on an element, but not those behind its hull of competing phases."]}}